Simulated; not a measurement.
{"material": "ZrO2 with Gd on 6.25% of the cation sites, Ti on 3.12% of the cation sites and compensating vacancies on 1.56% of the O sites, stress-free", "wanted": "its permittivity, stiffness and piezoelectric constants", "series": ["Fluorite oxides with 2 Gd on cation sites, 1 Ti on cation sites and 1 anion vacancy, in a cell of 32 formula units, stress-free: the host changes", "ZrO2 with 2 X on cation sites, 1 Ti on cation sites and 1 anion vacancy, in a cell of 32 formula units, stress-free: the element X changes", "ZrO2 with 2 Gd on cation sites, 1 X on cation sites and 1 anion vacancy, in a cell of 32 formula units, stress-free: the element X changes", "ZrO2 with 2n Gd on cation sites, n Ti on cation sites and n anion vacancies, in a cell of 32 formula units, stress-free: the number n changes"], "method": "Plane-wave PAW DFT in our DFT code, at 0 K, in a neutral periodic cell of 32 formula units, Zr29Gd2TiO63, with a smooth cutoff centred at 570 eV (510 in HSE06). Structures were searched with the learned potential PET-MAD, and relaxed on the forces of r²SCAN+rVV10. The cations are in one fixed quasi-random arrangement. Vacancies and guest anions are on the lowest sites that a search of each stress-free phase found. The search for the tetragonal phase leans against forms in which Hf and Zr lose their eighth bond, so such a form can lie lower. The cell's edges are relaxed and its angles held, but for the monoclinic one. The 4f shell of Gd is held in the core. Values in r²SCAN, PBEsol, LDA and HSE06 are each relaxed again in that functional, on its own lattice. Gaps are between the last filled and the first empty level on four k-points that include Γ, after a search for lower electronic states. Optical permittivities and Born charges are by perturbation theory, on k-points that our DFT code refines. The ions' harmonic response, the stiffness and the Berry phases are by finite differences on the k-point (¼, ¼, ¼), and in HSE06 on those four points.", "definitions": "Permittivities are relative and at fixed strain, stiffnesses are at fixed field, and piezoelectric constants are the proper ones. All are those of one domain, with no part from moving walls, hopping defects or a change of phase. Axes 1, 2 and 3 are x, y and z, which lie along or near each cell's a, b and c. In the polar phase a is the long axis, and c points along the polarisation as counted from the fluorite structure. The tetragonal phase has a cell like the fluorite's, and its fourfold axis is that of its largest shift, which is usually a. d33f is along c, with the plane across it clamped. A mean is a third of the trace. The effective polar frequency is that at which one vibration with all the Born charges' strength would give the ions' part of the permittivity. The shifts are means along axis 3, for a field or a strain along it, and linearity is tested only there. Coordinations are Hoppe's effective ones.", "known_errors": ["Mean errors of r²SCAN+rVV10 against measurements at room temperature, with marks that were set beforehand: monoclinic and polar fluorites' static permittivity, 17% on 4 values (mark 25%); bulk yttria-stabilised zirconia's static permittivity, 21% on 4 values (mark 20%) and 44% on 1 change with doping, which misses; doped tetragonal and cubic films' static permittivity, 41% on 6 values (mark 25%), which misses; yttria-stabilised zirconia's optical permittivity, 9% on 1 value (mark 10%).", "For HfO2 and its alloys alone, the sizes were off by these amounts: static permittivity −31 to +145% (8 values).", "For ZrO2 and its alloys alone, the sizes were off by these amounts: static permittivity −11 to +27% (6 values); optical permittivity +9% (1 value).", "Laboratories differ by up to about half on these permittivities. Stiffnesses, piezoelectric constants, strained films and uncompensated vacancies weren't checked against measurements.", "Against denser k-meshes, in one or two doped cells, the semilocal permittivities, stiffnesses and e33 moved by 0.2% at most, and the shears' e by under 2%, but the one k-point splits tetragonal HfO2's two equal principal values by up to 6%.", "In 16 polar cells VASP, along our DFT code's patterns of shifts, differed on average by 2.9% in the ions' part of ε33, 3.7% in e33 and 0.6% in C33.", "In 3 doped hafnias, the standard deviation between two or three quasi-random arrangements was 0 to 2% in the monoclinic phase's mean static permittivity, 1 to 5% in the polar one's, 18 to 39% in the tetragonal one's and 7 to 43% in e33.", "In 5 doped zirconias, the standard deviation between two or three quasi-random arrangements was 0 to 1% in the monoclinic phase's mean static permittivity, 1 to 10% in the polar one's, 2 to 7% in the tetragonal one's and 3 to 32% in e33."], "doubts": ["Some of these results are doubtful; see the notes after them."], "phases": {"polar orthorhombic (Pca2₁)": {"mean_static_permittivity": {"r²SCAN+rVV10": 27.5, "r²SCAN": 29.4, "PBEsol": 28.8, "LDA": 26.8, "HSE06": 27.2}, "static_permittivity_11_22_33": {"r²SCAN+rVV10": [21.9, 27.6, 32.8], "r²SCAN": [22.5, 29.2, 36.4], "PBEsol": [23.2, 29.6, 33.6], "LDA": [21.7, 27.4, 31.4], "HSE06": [21.1, 27.9, 32.6]}, "mean_optical_permittivity": {"r²SCAN+rVV10": 5.03, "r²SCAN": 5.0, "PBEsol": 5.48, "LDA": 5.47, "HSE06": 4.63}, "e33_C_per_m2": {"r²SCAN+rVV10": -1.45, "r²SCAN": -1.83, "PBEsol": -1.37, "LDA": -1.46, "HSE06": -1.82}, "e31_C_per_m2": {"r²SCAN+rVV10": -1.57, "r²SCAN": -2.89, "PBEsol": -1.47, "LDA": -0.64, "HSE06": -2.59}, "e32_C_per_m2": {"r²SCAN+rVV10": -1.78, "r²SCAN": -2.35, "PBEsol": -1.67, "LDA": -1.45, "HSE06": -2.26}, "e15_C_per_m2": {"r²SCAN+rVV10": -0.18, "r²SCAN": -0.35, "PBEsol": -0.17, "LDA": -0.05, "HSE06": -0.27}, "e24_C_per_m2": {"r²SCAN+rVV10": 0.78, "r²SCAN": 0.72, "PBEsol": 0.82, "LDA": 0.86, "HSE06": 0.61}, "d33_pm_per_V": {"r²SCAN+rVV10": -2.1, "r²SCAN": -2.2, "PBEsol": -2.0, "LDA": -3.0, "HSE06": -3.0}, "d31_pm_per_V": {"r²SCAN+rVV10": -2.6, "r²SCAN": -9.9, "PBEsol": -2.4, "LDA": 0.7, "HSE06": -10.5}, "d32_pm_per_V": {"r²SCAN+rVV10": -3.1, "r²SCAN": -3.5, "PBEsol": -3.0, "LDA": -3.0, "HSE06": -4.0}, "d15_pm_per_V": {"r²SCAN+rVV10": -2.6, "r²SCAN": -7.1, "PBEsol": -2.6, "LDA": -0.6, "HSE06": -6.4}, "d24_pm_per_V": {"r²SCAN+rVV10": 10.2, "r²SCAN": 9.3, "PBEsol": 11.4, "LDA": 11.4, "HSE06": 8.2}, "d33f_pm_per_V": {"r²SCAN+rVV10": -3.91, "r²SCAN": -5.36, "PBEsol": -3.81, "LDA": -3.87, "HSE06": -5.56}, "C11_C22_C33_GPa": {"r²SCAN+rVV10": [345, 373, 372], "r²SCAN": [286, 359, 365], "PBEsol": [335, 361, 361], "LDA": [373, 383, 377], "HSE06": [266, 359, 365]}, "C23_C13_C12_GPa": {"r²SCAN+rVV10": [127, 110, 139], "r²SCAN": [115, 83, 107], "PBEsol": [126, 111, 138], "LDA": [137, 131, 160], "HSE06": [106, 65, 90]}, "C44_C55_C66_GPa": {"r²SCAN+rVV10": [77, 72, 109], "r²SCAN": [75, 58, 104], "PBEsol": [72, 69, 104], "LDA": [76, 77, 112], "HSE06": [76, 51, 101]}, "Hill_bulk_and_shear_moduli_GPa": {"r²SCAN+rVV10": [204, 97], "r²SCAN": [175, 89], "PBEsol": [200, 92], "LDA": [221, 98], "HSE06": [157, 86]}, "gap_eV": {"r²SCAN+rVV10": 3.13, "r²SCAN": 3.12, "PBEsol": 2.76, "LDA": 2.79, "HSE06": 4.55}, "lattice_constants_A": {"r²SCAN+rVV10": [5.27, 5.088, 5.112], "r²SCAN": [5.287, 5.099, 5.125], "PBEsol": [5.255, 5.077, 5.099], "LDA": [5.21, 5.042, 5.06], "HSE06": [5.281, 5.087, 5.113]}, "what_explains_them_in_r²SCAN+rVV10": {"volume_per_cation_site_A3": 34.26, "density_g_per_cm3": 6.082, "by_element": {"Gd": {"coordination": 6.8, "bond_A": 2.305, "bader_charge_e": 2.21, "mean_born_charge_e": 4.09, "shift_against_O_pm_per_MV_per_cm": 1.28, "shift_against_O_pm_per_percent_of_strain": -1.56}, "Zr": {"coordination": 6.6, "bond_A": 2.144, "bader_charge_e": 2.69, "mean_born_charge_e": 5.36, "shift_against_O_pm_per_MV_per_cm": 1.11, "shift_against_O_pm_per_percent_of_strain": -1.0}, "Ti": {"coordination": 5.6, "bond_A": 1.986, "bader_charge_e": 2.32, "mean_born_charge_e": 4.94, "shift_against_O_pm_per_MV_per_cm": 2.82, "shift_against_O_pm_per_percent_of_strain": -2.18}, "O": {"coordination": 3.3, "bond_A": 2.143, "bader_charge_e": -1.34, "mean_born_charge_e": -2.68}}, "largest_shear_stress_that_the_held_shape_leaves_GPa": 1.5, "anions'_mean_polar_shift_A": 0.261, "vacancies'_and_guest_anions'_sites": [{"what": "anion vacancy", "bonded_sites": ["Ti", "Zr", "Zr"], "nearest_dopant_A": 2.0}], "effective_polar_frequency_per_cm": 285, "ions'_part_of_the_permittivity_33": {"linear": 27.8, "between fields of ±1 MV/cm": 27.9}, "with_the_ions_clamped": {"e33_C_per_m2": 0.6, "C33_GPa": 419}, "ions'_part_of_e33_C_per_m2": {"linear": -2.05, "between strains of ±0.5%": -2.06}}}, "tetragonal (P4₂/nmc)": {"mean_static_permittivity": {"r²SCAN+rVV10": 37.9, "r²SCAN": 41.2, "PBEsol": 40.6, "LDA": 35.7, "HSE06": 39.4}, "static_permittivity's_principal_values": {"r²SCAN+rVV10": [21.7, 42.3, 49.7], "r²SCAN": [21.4, 47.3, 54.9], "PBEsol": [23.5, 45.1, 53.2], "LDA": [23.9, 38.3, 44.9], "HSE06": [21.6, 45.4, 51.1]}, "mean_optical_permittivity": {"r²SCAN+rVV10": 5.07, "r²SCAN": 5.04, "PBEsol": 5.54, "LDA": 5.54, "HSE06": 4.7}, "Hill_bulk_and_shear_moduli_GPa": {"r²SCAN+rVV10": [199, 66]}, "gap_eV": {"r²SCAN+rVV10": 4.05, "r²SCAN": 4.06, "PBEsol": 3.6, "LDA": 3.56, "HSE06": 5.4}, "lattice_constants_A": {"r²SCAN+rVV10": [5.105, 5.178, 5.105], "r²SCAN": [5.115, 5.203, 5.115], "PBEsol": [5.093, 5.155, 5.093], "LDA": [5.054, 5.097, 5.054], "HSE06": [5.099, 5.179, 5.099]}, "share_of_Hf_and_Zr_with_eight_bonds_of_those_that_vacancies_allow": {"r²SCAN+rVV10": 0.99, "r²SCAN": 0.99, "PBEsol": 0.99, "LDA": 0.99, "HSE06": 0.99}, "what_explains_them_in_r²SCAN+rVV10": {"volume_per_cation_site_A3": 33.73, "density_g_per_cm3": 6.178, "by_element": {"Gd": {"coordination": 7.9, "bond_A": 2.347, "bader_charge_e": 2.22, "mean_born_charge_e": 4.09, "shift_against_O_pm_per_MV_per_cm": 1.18}, "Zr": {"coordination": 6.7, "bond_A": 2.155, "bader_charge_e": 2.69, "mean_born_charge_e": 5.42, "shift_against_O_pm_per_MV_per_cm": 1.67}, "Ti": {"coordination": 4.2, "bond_A": 1.88, "bader_charge_e": 2.32, "mean_born_charge_e": 4.93, "shift_against_O_pm_per_MV_per_cm": 1.12}, "O": {"coordination": 3.3, "bond_A": 2.153, "bader_charge_e": -1.35, "mean_born_charge_e": -2.7}}, "largest_shear_stress_that_the_held_shape_leaves_GPa": 0.3, "anions'_mean_tetragonal_shift_along_a_b_c_A": [0.08, 0.22, 0.08], "vacancies'_and_guest_anions'_sites": [{"what": "anion vacancy", "bonded_sites": ["Zr", "Zr", "Zr", "Zr"], "nearest_dopant_A": 4.0}], "effective_polar_frequency_per_cm": 237, "ions'_part_of_the_permittivity_33": {"linear": 40.8, "between fields of ±1 MV/cm": 40.9}}}, "monoclinic (P2₁/c)": {"mean_static_permittivity": {"r²SCAN+rVV10": 19.9, "r²SCAN": 20.3, "PBEsol": 20.8, "LDA": 19.6, "HSE06": 19.6}, "static_permittivity's_principal_values": {"r²SCAN+rVV10": [16.9, 20.6, 22.3], "r²SCAN": [17.4, 21.0, 22.6], "PBEsol": [17.7, 21.4, 23.3], "LDA": [16.6, 20.1, 22.0], "HSE06": [17.1, 20.0, 21.5]}, "mean_optical_permittivity": {"r²SCAN+rVV10": 4.85, "r²SCAN": 4.81, "PBEsol": 5.26, "LDA": 5.26, "HSE06": 4.47}, "Hill_bulk_and_shear_moduli_GPa": {"r²SCAN+rVV10": [170, 87]}, "gap_eV": {"r²SCAN+rVV10": 3.16, "r²SCAN": 3.14, "PBEsol": 2.77, "LDA": 2.79, "HSE06": 4.47}, "lattice_constants_A": {"r²SCAN+rVV10": [5.303, 5.16, 5.236], "r²SCAN": [5.337, 5.183, 5.234], "PBEsol": [5.304, 5.158, 5.217], "LDA": [5.249, 5.115, 5.185], "HSE06": [5.331, 5.179, 5.209]}, "what_explains_them_in_r²SCAN+rVV10": {"angles_deg": [90.0, 90.0, 99.1], "volume_per_cation_site_A3": 35.37, "density_g_per_cm3": 5.892, "by_element": {"Gd": {"coordination": 6.7, "bond_A": 2.29, "bader_charge_e": 2.2, "mean_born_charge_e": 4.03, "shift_against_O_pm_per_MV_per_cm": 0.52}, "Zr": {"coordination": 6.6, "bond_A": 2.14, "bader_charge_e": 2.68, "mean_born_charge_e": 5.28, "shift_against_O_pm_per_MV_per_cm": 0.59}, "Ti": {"coordination": 5.3, "bond_A": 1.965, "bader_charge_e": 2.31, "mean_born_charge_e": 4.7, "shift_against_O_pm_per_MV_per_cm": 0.52}, "O": {"coordination": 3.4, "bond_A": 2.14, "bader_charge_e": -1.34, "mean_born_charge_e": -2.64}}, "largest_shear_stress_that_the_held_shape_leaves_GPa": 1.5, "vacancies'_and_guest_anions'_sites": [{"what": "anion vacancy", "bonded_sites": ["Ti", "Zr", "Zr"], "nearest_dopant_A": 2.1}], "effective_polar_frequency_per_cm": 341, "ions'_part_of_the_permittivity_33": {"linear": 15.7, "between fields of ±1 MV/cm": 15.7}}}}, "changes": {"from": "ZrO2, stress-free", "the polar phase's mean static permittivity": {"r²SCAN+rVV10": 2.5, "r²SCAN": 3.6, "PBEsol": 2.4, "LDA": 2.3, "HSE06": 2.4, "methods_agree_on_the_sign": "yes"}, "the polar phase's e33, in C/m²": {"r²SCAN+rVV10": 0.21, "r²SCAN": -0.35, "PBEsol": 0.19, "LDA": 0.32, "HSE06": -0.41, "methods_agree_on_the_sign": "no"}, "the polar phase's d33 with its plane clamped, in pm/V": {"r²SCAN+rVV10": 0.52, "r²SCAN": -1.46, "PBEsol": 0.48, "LDA": 0.89, "HSE06": -2.0, "methods_agree_on_the_sign": "no"}, "the tetragonal phase's mean static permittivity": {"r²SCAN+rVV10": -10.8, "r²SCAN": -15.6, "PBEsol": -10.9, "LDA": -4.5, "HSE06": -12.9, "methods_agree_on_the_sign": "yes"}, "the monoclinic phase's mean static permittivity": {"r²SCAN+rVV10": 0.1, "r²SCAN": 0.2, "PBEsol": 0.2, "LDA": 0.1, "HSE06": 0.4, "methods_agree_on_the_sign": "too close to tell"}}, "r²SCAN+rVV10_structure_of_the_polar_phase": {"cell_A": [[10.54, 0.0, 0.0], [0.0, 10.176, 0.0], [0.0, 0.0, 10.223]], "fractional_positions": {"Gd": "0.9888 0.9957 0.9990; 0.4958 0.4991 0.4998", "Zr": "0.9833 0.9910 0.5024; 0.0100 0.7528 0.7509; 0.0145 0.7578 0.2527; 0.9804 0.4927 0.9986; 0.9865 0.4927 0.4984; 0.0210 0.2537 0.7505; 0.0170 0.2597 0.2511; 0.7626 0.9892 0.7492; 0.7662 0.9914 0.2558; 0.7403 0.7663 0.0160; 0.7341 0.7562 0.5071; 0.7636 0.4899 0.2524; 0.7330 0.2589 0.0008; 0.7356 0.2516 0.4937; 0.4821 0.9944 0.9966; 0.4842 0.9975 0.4969; 0.4969 0.7675 0.7443; 0.5122 0.7615 0.2482; 0.4866 0.4933 0.0015; 0.5174 0.2609 0.7506; 0.5128 0.2582 0.2485; 0.2593 0.9934 0.7479; 0.2640 0.9921 0.2488; 0.2318 0.7550 0.9980; 0.2308 0.7596 0.4991; 0.2683 0.4897 0.7514; 0.2655 0.4924 0.2507; 0.2342 0.2643 0.0054; 0.2374 0.2608 0.4994", "Ti": "0.7838 0.4607 0.7341", "O": "0.8562 0.8479 0.8723; 0.8798 0.8519 0.6260; 0.8659 0.8552 0.3791; 0.8770 0.8521 0.1334; 0.9000 0.5890 0.8207; 0.8190 0.5801 0.5788; 0.9282 0.5922 0.3248; 0.8147 0.5928 0.0757; 0.8679 0.3487 0.8672; 0.8883 0.3522 0.6250; 0.8670 0.3560 0.3747; 0.8836 0.3605 0.1226; 0.9285 0.0885 0.8020; 0.8124 0.0846 0.5663; 0.9318 0.0926 0.3243; 0.8098 0.0988 0.0810; 0.6133 0.8663 0.8752; 0.6278 0.9015 0.6242; 0.6148 0.8868 0.3777; 0.6329 0.9000 0.1265; 0.5917 0.6584 0.6133; 0.6734 0.6487 0.3390; 0.5735 0.6596 0.0713; 0.6263 0.4076 0.8678; 0.6510 0.3821 0.6293; 0.6226 0.3831 0.3673; 0.6327 0.3934 0.1224; 0.6779 0.1522 0.8275; 0.5631 0.1637 0.5696; 0.6757 0.1510 0.3240; 0.5612 0.1633 0.0662; 0.3565 0.8613 0.8728; 0.3798 0.8632 0.6200; 0.3628 0.8568 0.3725; 0.3869 0.8573 0.1203; 0.4353 0.5984 0.8298; 0.3186 0.6066 0.5873; 0.4261 0.5980 0.3105; 0.3167 0.5909 0.0689; 0.3714 0.3578 0.8766; 0.3822 0.3536 0.6295; 0.3643 0.3543 0.3707; 0.3825 0.3582 0.1246; 0.4335 0.0885 0.8157; 0.3141 0.0912 0.5683; 0.4326 0.0893 0.3180; 0.3166 0.0908 0.0692; 0.1163 0.8821 0.8655; 0.1293 0.8920 0.6227; 0.1127 0.8951 0.3740; 0.1404 0.8840 0.1284; 0.1687 0.6458 0.8258; 0.0637 0.6587 0.5728; 0.1769 0.6559 0.3269; 0.0605 0.6599 0.0697; 0.1159 0.3916 0.8762; 0.1360 0.3953 0.6254; 0.1165 0.3932 0.3754; 0.1325 0.4038 0.1256; 0.1804 0.1549 0.8294; 0.0680 0.1596 0.5709; 0.1830 0.1588 0.3214; 0.0729 0.1737 0.0788"}}, "notes_on_the_results": {"doubts": ["The polar phase's softest strain has a modulus of 71 GPa in r²SCAN+rVV10, 52 GPa in r²SCAN, 67 GPa in PBEsol, 74 GPa in LDA and 41 GPa in HSE06, so the constants d that involve it are uncertain."]}, "run_times": ["one phase's search with PET-MAD, and its r²SCAN+rVV10 relaxations in our DFT code, 6 runs (95 atoms): 490 to 1,817 s each on 8 vCPUs (AMD EPYC).", "r²SCAN+rVV10 relaxations and responses to fields and strains, for 3 phases, in our DFT code (95 atoms): 2,067 s on 16 vCPUs (AMD EPYC).", "the phases relaxed again in r²SCAN, in our DFT code, with steps from PET-MAD (95 atoms): 108 s on 8 vCPUs (AMD EPYC).", "r²SCAN relaxations and responses to fields and strains, for 3 phases, in our DFT code (95 atoms): 1,301 s on 16 vCPUs (AMD EPYC).", "the phases relaxed again in PBEsol, in our DFT code, with steps from PET-MAD (95 atoms): 99 s on 8 vCPUs (AMD EPYC).", "PBEsol relaxations and responses to fields and strains, for 3 phases, in our DFT code (95 atoms): 962 s on 16 vCPUs (AMD EPYC).", "the phases relaxed again in LDA, in our DFT code, with steps from PET-MAD (95 atoms): 76 s on 8 vCPUs (AMD EPYC).", "LDA relaxations and responses to fields and strains, for 3 phases, in our DFT code (95 atoms): 788 s on 16 vCPUs (AMD EPYC).", "HSE06 relaxations and responses to fields and strains, for 3 phases, in our DFT code (95 atoms): 374 s on one H200."]}